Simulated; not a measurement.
{"formula": "Pt3Ga4", "space_group": "C2/m", "property": "electric field gradients and quadrupole couplings", "method": {"name": "r²SCAN", "program": "dft", "known_error": "In our tests on 74 crystals, 83 quadrupole couplings of various elements lay typically 10% from the measured ones, and within 25% four times in five, though small ones can be far off."}, "notes": ["The gradients are for atoms at rest. Vzz is the tensor's principal value of largest size. A coupling is the size of eQVzz/h, for the isotope's tabulated quadrupole moment Q (Stone, IAEA, INDC(NDS)-0833, 2021). A site's number counts its element's sites in the structure's order.", "Spin–orbit coupling is left out, which can move the gradients at and beside Pt. In our tests it moved some heavy elements' by next to nothing, and Bi's in Bi₂Se₃ by over half."], "caution": "Some of these results are doubtful; see the notes after them.", "values": {"sites": {"Pt1": {"Vzz_1e21_V_per_m2": null}, "Pt2": {"Vzz_1e21_V_per_m2": null}, "Ga1": {"Vzz_1e21_V_per_m2": -9.42, "asymmetry": 1.0, "isotope": "69Ga", "quadrupole_coupling_size_MHz": 38.9, "highest_NQR_line_MHz": 22.5}, "Ga2": {"Vzz_1e21_V_per_m2": 13.2, "asymmetry": 0.62, "Vzz_axis": "at 86° to its shortest bond (to Pt)", "isotope": "69Ga", "quadrupole_coupling_size_MHz": 54.4, "highest_NQR_line_MHz": 28.9}}}, "structure": {"cell": {"a": 12.243, "b": 3.644, "c": 6.153, "beta": 113.46}, "sites": [["Pt", "2a", 0, 0, 0], ["Pt", "4i", 0.2499, 0, 0.3041], ["Ga", "4i", 0.1559, 0, 0.8337], ["Ga", "4i", 0.4118, 0, 0.6994]], "relaxed_in": "r²SCAN", "starting_structure": "a calculated one from the Alexandria database"}, "ground_state": {"method": "r²SCAN", "program": "dft", "energy_above_hull_meV_per_atom": 97, "magnetic_order": "none"}, "notes_on_the_results": {"notes": ["In 10²¹ V/m², Vzz comes out as +17.3 (asymmetry 0.68) at Pt1 and −16.8 (asymmetry 0.62) at Pt2. That isn't given as a value, since it's what is left of large parts that cancel, on which our codes have disagreed.", "By Löwdin's projections, Ga1's p orbital along the axis of Vzz holds 0.76 electrons, and the two across it 0.58 each on average; Ga2's p orbital along the axis of Vzz holds 0.50 electrons, and the two across it 0.74 each on average. These counts move charge from anions to cations, so they compare only between sites with like neighbours, and to about 0.03 electron. They can explain a change of tens of percent in a gradient, but no smaller one.", "Where the asymmetry is near 1, Vzz's sign and axis say little."]}, "run_times": {"this_property": ["r²SCAN single point with electric field gradients, 2 runs (7 atoms): 11 s (1,536 k-points) and 21 s (3,456 k-points) on 16 vCPUs (AMD EPYC).", "r²SCAN single point (7 atoms, 768 k-points): 10 s on 16 vCPUs (AMD EPYC).", "Together these used 11 vCPU-minutes."]}}